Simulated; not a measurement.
{"formula": "Sc4SnAsTe2", "space_group": "P2/m", "property": "plasma frequency and Fermi velocity", "method": {"name": "r²SCAN", "program": "The DFT code and BoltzTraP2 26.3.1", "known_error": "In our tests on 28 metals, its plasma frequencies missed the measured ones by 13% in the median and were mostly too high, most of all in the magnets Fe and FeSn, at 1.7 and 2.6 times the measured."}, "notes": ["BoltzTraP2 interpolated the bands from 793 irreducible k-points. The sums over the Fermi surface are at 300 K, without spin–orbit coupling. The plasma frequency is Drude's, unscreened. All electrons are taken to have one mean free path λ, which isn't calculated. Correlations that make electrons heavier are left out."], "values": {"plasma_frequency_eV": 3.23, "rms_fermi_velocity_1e5_m_per_s": 5.39, "resistivity_times_mean_free_path_1e-16_ohm_m2": 25.8, "lowest_plasma_frequency_eV": 2.94, "highest_plasma_frequency_eV": 3.43, "resistivity_times_mean_free_path_along_best_axis_1e-16_ohm_m2": 23.1, "resistivity_times_mean_free_path_along_worst_axis_1e-16_ohm_m2": 29.1}, "structure": {"cell": {"a": 7.093, "b": 4.075, "c": 7.134, "beta": 109.14}, "sites": [["Sc", "2m", 0.2681, 0, 0.7789], ["Sc", "2n", 0.2524, 0.5, 0.2296], ["Sn", "1a", 0, 0, 0], ["As", "1e", 0.5, 0.5, 0], ["Te", "1f", 0, 0.5, 0.5], ["Te", "1g", 0.5, 0, 0.5]], "relaxed_in": "r²SCAN", "starting_structure": "a calculated one from the Alexandria database"}, "ground_state": {"method": "r²SCAN", "program": "dft", "energy_above_hull_meV_per_atom": 48, "magnetic_order": "none"}, "notes_on_the_results": {"notes": ["The plasma frequency is 3.43 eV along b, 3.28 at 14° from a and 2.94 at 14° from the normal to the ab plane, with a root mean square of 3.23. On their own k-mesh, these sums have 0.33 states per eV and atom at the Fermi level.", "The resistivity times λ is 23.1 × 10⁻¹⁶ Ω m² along b, 25.9 at 5° from a and 29.1 at 5° from the normal to the ab plane, with a harmonic mean of 25.8."]}, "run_times": {"this_property": ["r²SCAN single point with band energies, 5 runs (8 atoms, 240 k-points): from 8 s (bands at 113 k-points) to 20 s (bands at 793 k-points) on 16 vCPUs (AMD EPYC), summing to 66 s.", "BoltzTraP2, band interpolation and Boltzmann transport, 3 runs (8 atoms, 6 bands): from 4 s (113 irreducible k-points) to 5 s (793 irreducible k-points) on 4 vCPUs (AMD EPYC), summing to 13 s.", "Together these used 18 vCPU-minutes."]}}